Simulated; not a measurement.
{"compound": "BiMn(thd)2(hfac)3", "formula": "C37H41BiF18MnO10", "g_per_mol": 1251.6, "ligands_with_charges_guessed_from_their_bond_lengths": {"thd": "CC(C)(C)C(=O)C=C([O-])C(C)(C)C, bound by 2 O", "hfac": "FC(F)(F)C(=O)C=C([O-])C(F)(F)F, bound 1 by 2 O, 2 by 2 O to 2 metal atoms"}, "crystal": "The start is a measured structure (at 100 K, Lieberman et al., 2016, doi:10.1021/acs.inorgchem.6b00209; COD 4347474). Some of its sites were disordered, and only one of each was kept. As it's used here, it's in P-1 and is made of molecules, with 2 C37H41BiF18MnO10 in a primitive cell.", "method": "Plane-wave PAW DFT in VASP 6.6.1, at 520 eV, without spin–orbit coupling. rev-vdW-DF2 relaxed the crystal, with its cell and in its starting symmetry unless a mode at Γ proved clearly unstable, and the free molecule. r²SCAN-D4, r²SCAN+rVV10 and, in all but the dearest crystals, PBE0-D4 are single points on those structures. The compound is taken to stay this crystal and to evaporate whole: melting, other crystal forms, the loss of a ligand and decomposition weren't calculated, so a value doesn't show that it can be sublimed. Each molecule is in a cube that keeps it over 9 Å from its images, with a dipole correction. The crystal's k-mesh is 2×2×1 for its energies, in a primitive cell of 11.6×12.8×16.6 Å, and repeats over at least 10.5 Å for its relaxation. This crystal has no PBE0-D4, as it would probably have taken over 10 hours on the one machine of 32 CPUs that a run has. No larger or smaller molecule was tried in the vapour. Its vibrations weren't calculated, so it has no vapour pressure, and the crystal's stability is untested.", "known_errors": ["In a check against measurements, rev-vdW-DF2 met our marks for enthalpies and temperatures, but missed our mark for changes between like compounds. They're mostly halides, carbonyls, cyclopentadienyls and β-diketonates, with no amide or alkoxide. Some vibrations, single points and gases' shapes were redone after its first scores.", "On 69 measured crystals the enthalpy's mean error was 13% in rev-vdW-DF2, 13% in r²SCAN-D4, 19% in r²SCAN+rVV10 and 11% in PBE0-D4, with biases of +8%, +3%, +17% and +3%. Part of that is the measurements', as two of one compound differ by 13% on average, in the 39 that have several. In rev-vdW-DF2 the change between 92 like pairs was off by 14 kJ/mol (81% of its mean size), with the right sign in 40 of the 53 changes of 10 kJ/mol or more.", "On 29, the kelvins at which a measured pressure is reached were off by 8%, 12%, 8% and 12%, in that order of methods, and the pressures by a mean 1.0, 1.6, 1.0 and 1.7 powers of ten. For the 16 metal-organics, hypothetical packings included, log10 of the calculated pressure over the measured one averaged +1.2, +1.9, +0.1 and +2.4, and 9 M(acac)3's entropies of sublimation were 12 to 20% too high, which r²SCAN+rVV10's high enthalpies offset.", "Hypothetical packings were off by 24% in 25 enthalpies and 15% in 6 temperatures, in rev-vdW-DF2. The worst temperature, ZrBr4's, was off by -44%.", "A second DFT program, our DFT code, repeated 44 early crystals' static energies on the same structures. It differed by a mean 1.5% in r²SCAN+rVV10, but was always lower in rev-vdW-DF2: by 4 to 7% for compounds with carbon, and by up to 18% for halides.", "In small crystals, 680 eV (six tested) or finer grids (five) moved the static energies by 0.6% at most. Another 3 Å on the least vacuum and the mesh's least repeat (eleven) moved them by up to 0.3%, or 2% in SbI3. A larger cell for the vibrations moved six crystals' entropies by up to 1.6%, and their lowest optical modes by up to 7%, but in 39 whose first cell had forces of over 0.04 eV/Å it moved the entropy by up to 6%, and in 17 of those a low mode by 10 to 58%. ", "For a random 30 early molecules of over 35 atoms, a longer search of the gas's shapes, from another seed, gained at most 0.6 kJ/mol (0.3% of the static energy). "], "spin": {"net_unpaired_electrons": "5", "about": "The lowest that was found in r²SCAN, for the molecule in its starting shape. It's held in both phases, with the crystal's molecules parallel. The others may differ in a metal's own spin, and so needn't be a ladder of couplings.", "others_in_kJ_per_mol_above_it": {"3": 153, "1": 193}}, "sublimation": [{"change": "BiMn(thd)2(hfac)3, crystal → BiMn(thd)2(hfac)3, gas", "static_energy_kJ_per_mol": {"rev-vdW-DF2": 182.3, "r²SCAN-D4": 167.7, "r²SCAN+rVV10": 207.8, "range": "40.1 kJ/mol, 22% of their mean size"}, "enthalpy_at_298_K_kJ_per_mol_guessed_as_2RT_less": {"rev-vdW-DF2": 177.3, "r²SCAN-D4": 162.7, "r²SCAN+rVV10": 202.8, "range": "40.1 kJ/mol, 22% of their mean size"}}], "parts_of_the_first_static_energy_kJ_per_mol": {"parting_the_rigid_molecules_in_rev-vdW-DF2": 217.9, "their_relaxing_in_the_gas_in_rev-vdW-DF2": -35.6, "the_D4_term_of_r²SCAN-D4": 120.0}, "in_rev-vdW-DF2": {"mean_bonds_Å": {"measured": {"Mn–O": 2.153, "Bi–O": 2.428}, "relaxed_crystal": {"Mn–O": 2.123, "Bi–O": 2.424}, "gas": {"Mn–O": 2.111, "Bi–O": 2.416}}, "crystal": {"density_g_per_cm3": 1.783, "short_contacts_between_molecules_Å": {"C···H": 2.65, "O···H": 2.42, "F···H": 2.44, "Bi···C": 4.09}, "space_group": "P-1", "hall_symbol": "-P 1", "cell_Å_and_degrees": [11.594, 12.82, 16.619, 72.497, 82.017, 85.871], "fractional_sites": "Bi 0.2192 0.5723 0.2707; Mn 0.3221 0.2979 0.2341; F 0.5306 0.6214 0.1572; F 0.6348 0.5509 0.0644; F 0.7021 0.5449 0.1832; F 0.5983 0.0938 0.4039; F 0.6705 0.0633 0.2834; F 0.7545 0.1787 0.3295; F 0.1340 0.1146 0.0576; F 0.3203 0.1418 0.0145; F 0.1893 0.2557 0.9486; F 0.1681 0.0100 0.5332; F 0.2889 0.9562 0.4380; F 0.1075 0.0032 0.4156; F 0.9905 0.5456 0.1829; F 0.9327 0.4850 0.0854; F 0.9088 0.3858 0.2196; F 0.4271 0.4578 0.4275; F 0.4914 0.2917 0.4904; F 0.3270 0.3559 0.5432; O 0.4414 0.4247 0.1744; O 0.4698 0.1998 0.2712; O 0.3036 0.2481 0.1286; O 0.2165 0.1839 0.3260; O 0.1761 0.5864 0.4059; O 0.0763 0.6954 0.2522; O 0.3372 0.7009 0.2651; O 0.2472 0.6466 0.1277; O 0.1743 0.4070 0.1979; O 0.3185 0.3679 0.3388; C 0.6103 0.3396 0.2401; C 0.1180 0.3319 0.0938; C 0.2894 0.2001 0.4500; C 0.0554 0.7491 0.3800; C 0.3340 0.8129 0.1206; C 0.5445 0.4258 0.1913; C 0.5683 0.2336 0.2754; C 0.2165 0.2629 0.0880; C 0.2360 0.1468 0.4029; C 0.1030 0.3958 0.1494; C 0.3283 0.3066 0.4143; C 0.1179 0.6625 0.4319; C 0.0359 0.7614 0.2962; C 0.3624 0.7899 0.2032; C 0.2846 0.7421 0.0854; C 0.6040 0.5365 0.1495; C 0.6493 0.1427 0.3239; C 0.2160 0.1934 0.0263; C 0.1993 0.0284 0.4479; C 0.9834 0.4547 0.1583; C 0.3937 0.3543 0.4690; C 0.0845 0.5346 0.5787; C 0.0419 0.7338 0.5587; C 0.2495 0.6646 0.5364; C 0.8301 0.8120 0.2753; C 0.9648 0.9599 0.2722; C 0.9876 0.8760 0.1527; C 0.4740 0.8223 0.3130; C 0.3334 0.9646 0.2375; C 0.5261 0.9245 0.1595; C 0.2060 0.6950 0.9675; C 0.4079 0.7667 0.9481; C 0.2299 0.8913 0.9559; C 0.1218 0.6509 0.5261; C 0.9558 0.8534 0.2492; C 0.4256 0.8743 0.2280; C 0.2808 0.7743 0.9893; H 0.6980 0.3551 0.2488; H 0.0493 0.3336 0.0548; H 0.3035 0.1560 0.5153; H 0.0136 0.8103 0.4085; H 0.3608 0.8917 0.0770; H 0.9927 0.5235 0.5736; H 0.0939 0.5224 0.6460; H 0.1385 0.4717 0.5572; H 0.0664 0.8189 0.5261; H 0.0472 0.7191 0.6269; H 0.9503 0.7253 0.5513; H 0.3076 0.6061 0.5125; H 0.2576 0.6494 0.6043; H 0.2782 0.7481 0.5022; H 0.8037 0.7969 0.3440; H 0.8219 0.7355 0.2595; H 0.7694 0.8742 0.2408; H 0.0550 0.9878 0.2589; H 0.9333 0.9520 0.3392; H 0.9104 0.0244 0.2334; H 0.9775 0.8034 0.1325; H 0.0784 0.9019 0.1330; H 0.9302 0.9424 0.1195; H 0.4047 0.7876 0.3644; H 0.5166 0.8854 0.3300; H 0.5387 0.7561 0.3090; H 0.2987 0.0053 0.1770; H 0.2605 0.9301 0.2861; H 0.3740 0.0267 0.2570; H 0.5900 0.8610 0.1482; H 0.5706 0.9821 0.1814; H 0.4956 0.9709 0.0985; H 0.2415 0.6105 0.9866; H 0.2024 0.7203 0.8983; H 0.1164 0.6955 0.9999; H 0.4647 0.8210 0.9638; H 0.4107 0.7911 0.8785; H 0.4444 0.6824 0.9694; H 0.1399 0.8983 0.9859; H 0.2285 0.9110 0.8868; H 0.2815 0.9535 0.9668"}, "gas": {"BiMn(thd)2(hfac)3": {"search": "The learned potential OrbMol-v2 relaxed 40 shaken starts, with any groups turned, and no other isomer tried. DFT relaxed the shape that it has in the crystal's start, and the potential's lowest. The second ended lower, by 6.8 kJ/mol.", "ligand_atoms_at_bonding_distance": "Mn has 6 O; Bi has 6 O", "dipole_D_in_r²SCAN": 13.53, "structure_Å": "Bi 1.140 0.710 -0.013; Mn -2.399 -0.201 0.315; F -1.523 3.220 -3.814; F 0.107 2.354 -2.620; F -1.113 3.999 -1.807; F -4.306 -1.870 -3.512; F -6.012 -0.674 -2.813; F -4.802 0.028 -4.505; F -5.599 -1.176 3.272; F -5.584 0.939 3.864; F -4.610 -0.563 5.137; F -2.614 -5.535 -0.186; F -4.113 -4.339 0.888; F -2.210 -4.846 1.861; F 0.869 1.215 3.778; F 0.013 -0.256 5.167; F 1.031 -0.934 3.343; F 0.969 -1.455 -2.985; F -1.032 -1.459 -3.886; F -0.029 -3.362 -3.423; O -1.843 1.598 -0.683; O -3.839 -0.404 -1.132; O -3.730 0.272 1.812; O -2.311 -2.192 0.940; O 1.754 -1.475 0.214; O 2.828 0.921 1.407; O 2.645 0.626 -1.616; O 1.677 2.941 -0.120; O -0.924 0.346 1.796; O -0.835 -0.886 -1.029; C -3.037 1.189 -2.735; C -2.311 -0.075 3.708; C -1.484 -3.189 -1.077; C 3.754 -1.289 1.504; C 3.637 2.813 -1.476; C -2.097 1.817 -1.913; C -3.820 0.112 -2.290; C -3.545 0.015 3.038; C -2.157 -3.179 0.160; C -1.099 0.104 3.045; C -0.876 -2.042 -1.582; C 2.776 -2.006 0.790; C 3.742 0.078 1.788; C 3.556 1.498 -1.943; C 2.727 3.479 -0.628; C -1.171 2.867 -2.552; C -4.746 -0.598 -3.296; C -4.843 -0.204 3.841; C -2.782 -4.490 0.675; C 0.201 0.026 3.853; C -0.235 -2.094 -2.976; C 2.834 -3.895 -0.829; C 1.557 -4.084 1.340; C 4.067 -4.156 1.339; C 4.233 1.575 3.728; C 5.853 -0.265 3.203; C 5.622 1.672 1.626; C 3.799 0.629 -4.248; C 5.134 -0.378 -2.361; C 5.727 1.892 -3.249; C 2.951 5.052 1.281; C 1.696 5.726 -0.797; C 4.202 5.574 -0.829; C 2.836 -3.534 0.670; C 4.865 0.739 2.597; C 4.569 0.934 -2.945; C 2.920 4.956 -0.258; H -3.125 1.507 -3.770; H -2.301 -0.296 4.771; H -1.453 -4.107 -1.657; H 4.577 -1.863 1.914; H 4.478 3.395 -1.835; H 1.959 -3.469 -1.336; H 2.809 -4.989 -0.944; H 3.742 -3.518 -1.328; H 1.531 -3.833 2.412; H 1.532 -5.181 1.242; H 0.659 -3.668 0.864; H 5.006 -3.796 0.890; H 4.033 -5.248 1.205; H 4.093 -3.956 2.422; H 3.691 0.932 4.438; H 3.527 2.315 3.327; H 5.027 2.103 4.278; H 6.388 -0.839 2.431; H 5.352 -0.970 3.884; H 6.608 0.283 3.786; H 4.940 2.408 1.178; H 6.094 1.098 0.812; H 6.415 2.208 2.172; H 2.979 -0.078 -4.064; H 4.487 0.186 -4.986; H 3.377 1.549 -4.682; H 5.672 -0.192 -1.417; H 4.328 -1.098 -2.164; H 5.842 -0.825 -3.076; H 5.379 2.824 -3.721; H 6.420 1.405 -3.951; H 6.297 2.148 -2.341; H 2.044 4.613 1.719; H 3.013 6.109 1.582; H 3.827 4.527 1.695; H 1.639 5.661 -1.895; H 1.779 6.788 -0.520; H 0.765 5.322 -0.379; H 5.105 5.055 -0.470; H 4.271 6.623 -0.503; H 4.207 5.570 -1.930"}}}, "run_times": ["r²SCAN single point on a molecule, to choose its spin, in VASP, 3 runs (108 atoms): 588 to 1,572 s each on 32 vCPUs (AMD EPYC).", "rev-vdW-DF2 relaxation of a crystal and its cell in VASP (216 atoms): 6,744 s on 32 vCPUs (AMD EPYC).", "single points on a crystal, up to r²SCAN+rVV10, in VASP (216 atoms): 4,854 s on 32 vCPUs (AMD EPYC).", "rev-vdW-DF2 single point on a molecule in its crystal's shape, in VASP (108 atoms): 8,759 s on 32 vCPUs (AMD EPYC).", "a search of a molecule's shapes, with the learned potential OrbMol-v2 (108 atoms): 820 s on 8 vCPUs (AMD EPYC).", "a molecule's relaxation in VASP, with no result as it passed its time limit: 54,004 s on 32 vCPUs (Intel Xeon).", "rev-vdW-DF2 relaxation of a molecule in VASP (108 atoms): 41,616 s on 60 vCPUs (AMD EPYC).", "rev-vdW-DF2 relaxation of a molecule in VASP (108 atoms): 18,104 s on 32 vCPUs (AMD EPYC).", "single points on a molecule, up to r²SCAN+rVV10, in VASP (108 atoms): 8,036 s on 32 vCPUs (AMD EPYC).", "single points on a molecule, up to PBE0, in VASP (108 atoms): 15,302 s on 32 vCPUs (AMD EPYC)."]}